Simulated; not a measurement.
{"formula": "CsTl2ZnCl5", "space_group": "I4/mcm", "property": "relaxed structure and formation energy", "method": {"name": "r²SCAN+rVV10", "program": "our DFT code"}, "notes": ["A learned potential took the relaxation's first steps, and DFT finished it. No distortion of lower symmetry was looked for, except any that an order of spins or orbitals brings, so the crystal may be unstable against one.", "The values with spin–orbit coupling rest on a further run, with no atom moved. All the others leave it out. In our tests on six compounds, our DFT code and VASP differed by 0.01 eV per atom on average in the coupling's effect on the formation energy.", "The hull is built from a list of measured and predicted phases of these elements, in the same method. Most of those were relaxed by a learned potential and then loosely by DFT, which in a few left the potential's cell as it was.", "Without spin–orbit coupling, which lowers free atoms of Tl, Pb, Bi and Po, the cohesive energy is too high.", "A label such as Cl1 counts that element's sites, in the structure's order.", "The formation energy is relative to bcc Cs, hcp Tl, hcp Zn and Cl₂ molecules.", "Our list of phases has no other structure of this formula, so none was compared.", "Without spin–orbit coupling, the gap in r²SCAN+rVV10 of a halide of Tl or Pb is typically about 10% too narrow.", "With spin–orbit coupling a gap in r²SCAN+rVV10 is usually too narrow, so it needn't be nearer the real one than the gap without."], "values": {"formation_energy_eV_per_atom": -1.596, "energy_above_hull_meV_per_atom": 0, "cohesive_energy_eV_per_atom": 3.12, "band_gap_eV": 3.81, "gap_is_direct": true, "least_direct_gap_eV": 3.81, "density_g_per_cm3": 5.01, "volume_Å3_per_atom": 28.87, "magnetic_order": "none", "formation_energy_with_spin_orbit_eV_per_atom": -1.555, "band_gap_with_spin_orbit_eV": 3.54, "least_direct_gap_with_spin_orbit_eV": 3.54, "dimensions_of_bonding": 3, "is_polar": false, "nearest_neighbours_Å": {"Zn–Cl": 2.26, "Tl–Cl": 3.17, "Cs–Cl": 3.55}, "neighbours": {"Cs": "10 Cl (8 at 3.55 and 2 at 3.57 Å)", "Tl": "8 Cl (2 at 3.17, 2 at 3.20 and 4 at 3.41 Å)", "Zn": "4 Cl at 2.26 Å [ZnCl₄ tetrahedron, angles 103 to 113°]", "Cl1": "4 Tl at 3.20 Å and 2 Cs at 3.57 Å", "Cl2": "1 Zn at 2.26 Å, 3 Tl (1 at 3.17 and 2 at 3.41 Å) and 2 Cs at 3.55 Å"}, "shortest_distances_of_other_pairs_Å": {"Tl–Tl": 3.89}, "lowest_mixture_of_other_formulas": [{"formula": "Tl3ZnCl5", "space_group": "I4/mcm", "share_of_atoms": 0.5, "formation_energy_eV_per_atom": -1.317, "structure_is_from": "Alexandria"}, {"formula": "Cs2ZnCl4", "space_group": "Pnma", "share_of_atoms": 0.389, "formation_energy_eV_per_atom": -2.043, "structure_is_from": "the Materials Project"}, {"formula": "TlCl", "space_group": "Pm-3m", "share_of_atoms": 0.111, "formation_energy_eV_per_atom": -1.214, "structure_is_from": "the Materials Project"}], "energy_above_that_mixture_meV_per_atom": -7}, "structure": {"cell": {"a": 8.528, "c": 14.292}, "sites": [["Cs", "4a", 0, 0, 0.25], ["Tl", "8h", 0.1614, 0.6614, 0], ["Zn", "4b", 0, 0.5, 0.25], ["Cl", "4c", 0, 0, 0], ["Cl", "16l", 0.1471, 0.6471, 0.3483]], "relaxed_in": "r²SCAN+rVV10", "before_relaxation": {"source": "a calculated one from the Alexandria database", "space_group": "I4/mcm", "cell": {"a": 8.825, "c": 14.669}, "sites": [["Cs", "4a", 0, 0, 0.25], ["Tl", "8h", 0.1692, 0.6692, 0], ["Zn", "4b", 0, 0.5, 0.25], ["Cl", "4c", 0, 0, 0], ["Cl", "16l", 0.1429, 0.6429, 0.3478]]}}, "notes_on_the_results": {"notes": ["Through its 8 Cl, Tl shares faces with 5 Tl, edges with 2 Zn, and corners with 2 Tl and 2 Zn. Through its 4 Cl, Zn shares edges with 4 Tl, and corners with 4 Tl. That count leaves out Cs.", "The relaxed crystal is itself among the listed phases, one from Alexandria.", "No moments survive from a start with parallel spins.", "The band gap is direct, at the zone-boundary point k = (0, 0, 1). Here k is in the reciprocal axes of the conventional cell."], "on_the_method": {"known_error": "On compounds with a large volume per atom in our tests, it missed measured formation enthalpies by 0.06 eV per atom and volumes by 1.7% on average. Its competing phases and elements may have used any of our builds. Put on one zero, their energies agreed within 0.13 meV per atom in nine of ten, but about one magnetic run in fifty ended in another state."}}, "run_times": {"relaxation_and_ground_state": ["The learned potential PET-MAD, first guess at the structure, which DFT may not use (18 atoms): 10 s on 4 vCPUs (AMD EPYC).", "Our DFT code, r²SCAN+rVV10 single point, 2 runs (18 atoms, 16 k-points): 14 s and 19 s (spin-polarised) on 4 vCPUs (Intel Xeon).", "Our DFT code, r²SCAN+rVV10 relaxation (18 atoms, 16 k-points, 6 steps): 33 s on 4 vCPUs (Intel Xeon).", "Our DFT code, r²SCAN+rVV10 relaxation (18 atoms, 75 k-points, 2 steps): 8 s on 16 vCPUs (Intel Xeon).", "Our DFT code, r²SCAN+rVV10 single point with band energies (18 atoms, 16 k-points, bands at 38 k-points): 8 s on 16 vCPUs (Intel Xeon).", "Our DFT code, r²SCAN+rVV10 single point with band energies (18 atoms, 16 k-points, bands at 11 k-points): 23 s on 4 vCPUs (Intel Xeon).", "Our DFT code, r²SCAN+rVV10+SOC single point with band energies, 2 runs (18 atoms, 16 k-points): 15 s (bands at 7 k-points) and 31 s (with a search for the band edges over many further k-points) on 16 vCPUs (Intel Xeon).", "Together these used 23 vCPU-minutes."]}}